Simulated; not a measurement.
{"formula": "Rh3Cu5", "space_group": "R-3m", "property": "plasma frequency and Fermi velocity", "method": {"name": "r²SCAN", "program": "The DFT code and BoltzTraP2 26.3.1", "known_error": "In our tests on 28 metals, its plasma frequencies missed the measured ones by 13% in the median and were mostly too high, most of all in the magnets Fe and FeSn, at 1.7 and 2.6 times the measured."}, "notes": ["BoltzTraP2 interpolated the bands from 1469 irreducible k-points. The sums over the Fermi surface are at 300 K, without spin–orbit coupling. The plasma frequency is Drude's, unscreened. All electrons are taken to have one mean free path λ, which isn't calculated. Correlations that make electrons heavier are left out.", "These are the figures of the magnetic order that is given, and can change much with that order."], "caution": "The crystal's structure or ground state is in some doubt; see the notes after the results.", "structure": {"cell": {"a": 5.234, "c": 12.689}, "sites": [["Rh", "9d", 0.5, 0, 0.5], ["Cu", "3a", 0, 0, 0], ["Cu", "3b", 0, 0, 0.5], ["Cu", "9e", 0.5, 0, 0]], "relaxed_in": "r²SCAN", "starting_structure": "a calculated one from the Alexandria database"}, "values": {"plasma_frequency_eV": 5.21, "rms_fermi_velocity_1e5_m_per_s": 3.96, "resistivity_times_mean_free_path_1e-16_ohm_m2": 7.87, "lowest_plasma_frequency_eV": 4.82, "highest_plasma_frequency_eV": 5.39, "resistivity_times_mean_free_path_along_best_axis_1e-16_ohm_m2": 7.7, "resistivity_times_mean_free_path_along_worst_axis_1e-16_ohm_m2": 8.24, "spin_polarisation_of_current_percent": 2}, "ground_state": {"method": "r²SCAN", "program": "dft", "energy_above_hull_meV_per_atom": 51, "magnetic_order": "ferromagnetic", "kind_of_order_is_decided_in_this_method": false}, "notes_on_the_results": {"notes": ["The plasma frequency is 5.39 eV in the ab plane and 4.82 along c, with a root mean square of 5.21.", "The resistivity times λ is 7.70 × 10⁻¹⁶ Ω m² in the ab plane and 8.24 along c, with a harmonic mean of 7.87.", "The mean plasma frequency is 3.72 eV for the majority spin and 3.64 eV for the minority spin, which add in squares. In these sums the two spins have 0.29 and 0.54 states per eV and atom, with root-mean-square velocities of 4.82 and 3.42 × 10⁵ m/s. With one relaxation time, the current's spin polarisation is 2%, in favour of the majority spin.", "The remaining notes are on the crystal's structure and ground state.", "The magnetic order is undecided, since the lowest states are too close to rank with confidence. DFT often gives a metal weak moments that the real one lacks, so this one's may not be real."]}, "run_times": {"this_property": ["r²SCAN single point with band energies, 11 runs (8 atoms, 1,024 k-points, spin-polarised): from 17 s (bands at 85 k-points) to 28 s (bands at 367 k-points) on 16 vCPUs (AMD EPYC), summing to 4.3 min.", "BoltzTraP2, band interpolation and Boltzmann transport, 4 runs (8 atoms): from 19 s (21 bands, 85 irreducible k-points) to 37 s (22 bands, 1,469 irreducible k-points) on 4 vCPUs (AMD EPYC), summing to 95 s.", "Together these used 76 vCPU-minutes."]}}